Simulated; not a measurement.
{"step": "SiH3CH3* → SiH2CH3* + H*", "covered_by": "Me-amd*, 5 in the cell, or 3.2 a nm²", "abbreviations": {"Me-amd": "N,N'-dimethylacetamidinate, C4H9N2"}, "face": "CoSi(100)", "about": "Part of a network of reactions for the thermal atomic layer deposition of CoSi on itself. The slab was cut from the crystal at rev-vdW-DF2's lattice (a = 4.419 Å), and is 7.5 Å thick, with its lowest 50% of atoms held and Co and Si outermost. In rev-vdW-DF2 it had the lowest surface energy, by only 1 to 3%, of 29 endings of 6 low-index faces that aren't polar, each in its smallest cell, at chemical potentials midway between those of the film's equilibria with its two neighbouring solids. In rev-vdW-DF2's tests of this slab with Cl, CO and an adatom, a finer k-mesh than the energies' moved an energy of adsorption by up to 0.008 eV (0.5%), a wider cell (where the site was the same) by 0.005 eV (0.3%), and more held layers by 0.01 eV (0.7%), where the percentages are of those energies' mean size. The clean slab has no moment in rev-vdW-DF2, but r²SCAN+rVV10 has a magnetic state that is 20 meV an atom lower, which isn't used.", "method": "Plane-wave PAW DFT in our DFT code. rev-vdW-DF2 made the structures and vibrations, from starts that learned potentials proposed, and r²SCAN+rVV10, optB88-vdW and RPBE are single points on those structures. optB88-vdW is close kin to rev-vdW-DF2, so their agreement shows little. RPBE has no dispersion, so it binds large fragments too weakly, to the slab and to each other. A star marks what is adsorbed. Energies are electronic, with no zero-point energy unless they say so. PET-MAD ran with D3 dispersion. The slab is Co64Si64, with its lowest 64 atoms held, in a cell of 1.56 nm² by 25 Å, with a dipole correction. Its k-mesh is 2×2 shifted for structures and 2×2 shifted for energies, which are extrapolated from a Gaussian smearing of 0.2 eV. Each energy had a search for lower electronic states. rev-vdW-DF2's also tested for a magnet, and the other methods have spin only where it found one. In a bond or a structure the slab's atoms are marked (s) and the layer's (l), and z is from the slab's highest atom under the layer alone. Atoms count as bonded within 1.22 times the sum of their covalent radii plus 0.1 Å, and hollows of different stacking aren't told apart. Wavenumbers are with the slab held still, so by the reduced mass the stretch of a bond to one of its atoms is too low, by up to about half where that atom is much the lighter. The layer is held still too, so the stretch of a heavy atom's bond to one of its light atoms can be several times too low. The layer's copies are spectators, and whatever the equation names is added to them. Every structure has that same count, which stay whole on the slab but are arranged anew, and its energy is taken against the layer alone, as its own search arranged it, which needn't be the lowest way. What is added can squeeze the spectators into the rest of a small cell, which can cost more than on a wide face at this coverage. Only a metal atom that is added, bare or in a complex, may bond to spectators, and not if one of its ligands is their like. Any other bond to one counts as another species, and so as another step. Whether such a layer would form, or last at a process's temperature, isn't tested here. Each reactant and product is at its lowest found, in a cell of its own with the whole layer. But SiH3CH3* was sought by landing the free molecule, so a lower form may lie behind a barrier. A path may pass through such a form, and the values still count from the given one.", "the_layer_alone_in_rev-vdW-DF2": {"copies_by_their_bonds": {"N to 1 Co; N to 1 Si": 5}}, "search": "The learned potential PET-MAD began 18 scans and 40 guesses with the bonds half made, tried tops in 96 further arrangements of the spectators, and refined the lowest. DFT tried 2 of its lowest paths, and a lower one may exist. Moves between sites, of the spectators too, are taken to be faster than the step.", "known_errors": ["Against 15 barriers of small molecules on Ru, Rh, Ir and NiAl, derived from measurements (three are those of functionals that match molecular beams, one of them RPBE), the mean absolute error was 0.41 eV (46% of the mean size) in rev-vdW-DF2, 0.50 (55%) in r²SCAN+rVV10, 0.35 (39%) in optB88-vdW and 0.16 (18%) in RPBE. On average rev-vdW-DF2 put the 7 from the gas 0.56 eV (77%) too low, the 5 splittings on the surface 0.29 eV (31%) too low and the 3 recombinations 0.28 eV (22%) too high. In rev-vdW-DF2, 29 differences between them of over 0.2 eV (0.87 on average) were 58% off, and 86% had the right sign. So rev-vdW-DF2 missed our pass mark (0.2 eV and 25%, with differences under 50% off and 85% right in sign). RPBE met it. Trends between faces are barely tested. No measured case had a halogen, a precursor or a large ligand, or was on Mo or a silicide.", "That check is of clean faces. Among spectators only two values were checked, water's binding among O on Ru and CO's barrier to burning among O on Rh (with 0.44 of a layer, against the measured 0.5), and the mean absolute error was 0.18 eV (20% of the mean size) in rev-vdW-DF2, 0.33 (37%) in r²SCAN+rVV10, 0.18 (21%) in optB88-vdW and 0.27 (30%) in RPBE. These are too few for a pass.", "A lower arrangement may exist. A fragment that is no step's reactant has seldom had such a start.", "Of 161 random states and tops on covered faces, a search twice as long from another seed found one lower by over 0.1 eV for 29 (18%), by 1.12 eV at most, and only a higher one for 25. It found one for 1 of the 2 that had none.", "In 14 random cases with no spin in the narrower cells, VASP's r²SCAN+rVV10 gave the saddles' heights over their two ends within 0.008 eV of this program's on average (1.0% of their mean size), and 0.04 eV at worst."], "outcome": "The top is a saddle that was converged on DFT's forces, with a negative curvature along its mode. DFT relaxations from its two sides gave the structures before and after it. Those could stop at 0.05 eV/Å, so either may be a shelf and no true minimum.", "top_above_the_reactants_eV": {"covered": {"rev-vdW-DF2": 0.68, "r²SCAN+rVV10": 0.7, "optB88-vdW": 0.74, "RPBE": 0.78, "range": "0.10 eV, 14% of their mean size (0.06 eV without RPBE)"}, "clean": {"rev-vdW-DF2": 0.2, "r²SCAN+rVV10": 0.23, "optB88-vdW": 0.23, "RPBE": 0.22}}, "top_above_the_free_molecule_eV": {"covered": {"rev-vdW-DF2": 0.13, "r²SCAN+rVV10": -0.1, "optB88-vdW": 0.2, "RPBE": 1.6, "range": "1.70 eV, 335% of their mean size (0.30 eV without RPBE)", "signs": "differ"}, "clean": {"rev-vdW-DF2": -1.01, "r²SCAN+rVV10": -1.25, "optB88-vdW": -0.88, "RPBE": -0.3}}, "top_above_the_products_eV": {"covered": {"rev-vdW-DF2": 0.81, "r²SCAN+rVV10": 0.81, "optB88-vdW": 0.92, "RPBE": 0.86, "range": "0.11 eV, 13% of their mean size (0.11 eV without RPBE)"}, "clean": {"rev-vdW-DF2": 0.48, "r²SCAN+rVV10": 0.54, "optB88-vdW": 0.41, "RPBE": 0.39}}, "reaction_energy_eV": {"covered": {"rev-vdW-DF2": -0.13, "r²SCAN+rVV10": -0.12, "optB88-vdW": -0.18, "RPBE": -0.07, "range": "0.11 eV, 88% of their mean size (0.06 eV without RPBE)", "signs": "agree"}, "clean": {"rev-vdW-DF2": -0.27, "r²SCAN+rVV10": -0.32, "optB88-vdW": -0.18, "RPBE": -0.16}}, "rise_of_the_top_from_the_clean_face_eV": {"rev-vdW-DF2": 1.14, "r²SCAN+rVV10": 1.15, "optB88-vdW": 1.08, "RPBE": 1.9, "range": "0.82 eV, 62% of their mean size (0.07 eV without RPBE)", "signs": "agree"}, "entrance": "PET-MAD pressed the molecule through the layer onto the slab and lifted it off in several ways, and DFT relaxed only the highest point of the lowest one or two, with the height of its centre held and springs that keep its bonds from stretching far, which can raise it. A point whose layer then moved by over 0.8 Å is passed over, so the easiest way in may be lower. It lay 5.5 Å from the slab, and at -0.31 eV against the free molecule in rev-vdW-DF2. So no clear barrier over the gas was seen, but the potential may hide one further in. The layer moved by up to 0.7 Å in that relaxation, so a point further in may lie higher.", "rates": {"about": "By transition-state theory, at kT/h over the highest in free energy of the top and the two sides, with no tunnelling, diffusion or count of equivalent paths. Where two fragments meet, a constant is per site, and is to be multiplied by both coverages. The adsorbate's atoms vibrate harmonically on a rigid slab, with imaginary modes and those under 50 cm⁻¹ raised to that, which understates the entropy of what is loosely bound. They leave out the layer's own vibrations and the entropy of its arrangements.", "°C": [200, 300, 400], "forward": {"rev-vdW-DF2_zero_point_change_to_the_top_eV": -0.04, "rev-vdW-DF2_prefactor_over_the_top_at_300_°C_per_s": "4.5e+12", "log10_rate_constant_per_s": {"rev-vdW-DF2": [5.8, 7.0, 7.9], "r²SCAN+rVV10": [5.7, 6.9, 7.8], "optB88-vdW": [5.2, 6.5, 7.5], "RPBE": [4.8, 6.2, 7.1], "range": [1.0, 0.8, 0.8], "range_without_RPBE": [0.6, 0.5, 0.4]}}, "backward": {"rev-vdW-DF2_zero_point_change_to_the_top_eV": -0.01, "rev-vdW-DF2_prefactor_over_the_top_at_300_°C_per_s": "7.8e+12", "log10_rate_constant_per_s": {"rev-vdW-DF2": [4.3, 5.9, 6.9], "r²SCAN+rVV10": [4.3, 5.8, 6.9], "optB88-vdW": [3.2, 4.9, 6.1], "RPBE": [3.9, 5.5, 6.6], "range": [1.1, 1.0, 0.8], "range_without_RPBE": [1.1, 1.0, 0.8]}}, "from_the_gas": {"about": "Of an ideal gas that is trapped at every collision, and then either leaves or takes this step, on 15 sites a nm². It assumes a free way to where the path begins, which may be a ready hole in the layer, so the real chance may be orders of magnitude lower.", "collisions_per_site_and_s_at_10_Pa": [12000.0, 11000.0, 10000.0], "log10_chance_per_collision_if_the_way_in_is_free": {"rev-vdW-DF2": [-6.0, -5.6, -5.3], "r²SCAN+rVV10": [-3.6, -3.6, -3.6], "optB88-vdW": [-6.7, -6.2, -5.8], "RPBE": [-21.6, -18.5, -16.3], "range": [18.0, 14.9, 12.7], "range_without_RPBE": [3.1, 2.6, 2.2]}}}, "in_rev-vdW-DF2": {"apart": {"SiH3CH3*": "Si to 1 Co and 1 Si; H to 1 Co", "SiH2CH3*": "Si to 1 Co", "H*": "H to 1 Co"}, "along_the_path": {"before": {"eV_against_the_top_on_the_structures_mesh": -0.67, "parting_Si5–H6_Å": 1.52, "bonded": "Si to 1 Co and 1 Si; H to 1 Co"}, "top": {"eV_against_the_top_on_the_structures_mesh": 0.0, "parting_Si5–H6_Å": 2.58, "bonded": "Si to 1 Co and 1 Si; H to 1 Si; H to 1 Co"}, "after": {"eV_against_the_top_on_the_structures_mesh": -0.48, "parting_Si5–H6_Å": 3.0, "bonded": "Si to 1 Co and 1 Si; H to 1 Co and 1 Si; H to 1 Co"}}, "at_the_top": {"bonds_to_the_slab_Å": {"Si5–Co(s)": [2.2], "Si5–Si(s)": [2.48], "H6–Si(s)": [1.53], "H7–Co(s)": [1.57]}, "own_bonds_Å": {"C1–H2": 1.1, "C1–H3": 1.1, "C1–H4": 1.1, "C1–Si5": 1.92, "Si5–H7": 1.68, "Si5–H8": 1.49}, "bader_charge_e": -0.59, "bader_charges_e": {"C1": -0.67, "H2": -0.01, "H3": -0.0, "H4": 0.01, "Si5": 1.81, "H6": -0.58, "H7": -0.47, "H8": -0.67}, "work_function_eV": {"the_layer_alone": 2.56, "with_it": 2.58}, "wavenumbers_cm-1": "405i 101 130 169 228 247 312 445 632 664 732 738 790 890 1143 1208 1404 1406 1708 1909 2101 2933 2999 3023", "to_the_nearest_spectators_Å": ["H6–H(l) 1.83", "H7–H(l) 2.08", "Si5–H(l) 2.51"], "structure_Å": "C1 0.00 0.00 3.41; H2 0.79 0.09 4.17; H3 -0.84 0.65 3.72; H4 -0.36 -1.04 3.40; Si5 0.67 0.58 1.70; H6 -0.17 -1.77 1.02; H7 -0.44 1.76 1.28; H8 1.91 1.32 2.09; Si(s) 0.71 -1.16 -0.07; Co(s) -0.36 1.14 -0.16; H(l) -0.65 -3.26 1.96; H(l) -1.51 3.40 1.99; H(l) 2.32 -0.73 3.08"}}, "notes": ["Some of the clean face's values are from a cell of another width.", "In RPBE the reactant lies above the free molecule at this structure, so barriers and rates from that state mean little there."], "doubts": ["Some of these results are doubtful; see the notes after them."], "notes_on_the_results": {"doubts": ["On PET-MAD 6 of 56 starts of SiH3CH3* broke up, so it may split where it reaches the slab, as most of those starts put it in a ready hole in the layer. Its state is only the lowest that stayed whole.", "On PET-MAD 10 of 40 starts of SiH3CH3* on the clean face broke up, so it may split as it lands. Its state is only the lowest that stayed whole."]}, "run_times": ["a search for a fragment's layers with the learned potential PET-MAD (248 atoms): 10,028 s on 16 vCPUs (AMD EPYC).", "anneals by molecular dynamics, and relaxations with a learned potential, and not DFT (203 atoms): 44 s on one shared H100.", "relaxations with a learned potential, and not DFT (203 atoms): 2 s on one shared H100.", "rev-vdW-DF2 relaxation of a slab in our DFT code, 4 runs (203 atoms): 464 to 829 s each on 16 vCPUs (AMD EPYC).", "rev-vdW-DF2 single point on a slab in our DFT code, with a search for lower electronic states, 4 runs (203 to 211 atoms): 195 to 2,764 s each on 16 vCPUs (AMD EPYC, Intel Xeon).", "a search for a fragment's poses with the learned potential PET-MAD (136 atoms): 539 s on 16 vCPUs (Intel Xeon).", "a search for a step's saddles with the learned potential PET-MAD, 2 runs (136 to 211 atoms): 1,588 to 5,793 s each on 16 vCPUs (AMD EPYC, Intel Xeon).", "a search for a fragment's poses among spectators with the learned potential PET-MAD (211 atoms): 2,642 s on 16 vCPUs (AMD EPYC).", "rev-vdW-DF2 search for a saddle and its ends in our DFT code, with the learned potential PET-MAD choosing the steps (211 atoms): 1,307 s on 16 vCPUs (AMD EPYC).", "r²SCAN+rVV10 single point on a slab in our DFT code, with a search for lower electronic states, 2 runs (203 to 211 atoms): 357 to 494 s each on 16 vCPUs (Intel Xeon).", "optB88-vdW single point on a slab in our DFT code, with a search for lower electronic states, 2 runs (203 to 211 atoms): 55 to 88 s each on 16 vCPUs (AMD EPYC, Intel Xeon).", "RPBE single point on a slab in our DFT code, with a search for lower electronic states, 2 runs (203 to 211 atoms): 40 to 44 s each on 16 vCPUs (AMD EPYC).", "rev-vdW-DF2 force constants of an adsorbate by finite differences in our DFT code, 2 runs (211 atoms): 810 to 2,059 s each on 16 vCPUs (AMD EPYC, Intel Xeon)."]}